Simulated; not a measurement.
{"formula": "ScTi2NbN4", "space_group": "P2/m", "property": "orbital make-up of the electronic states", "method": {"name": "r²SCAN, with Löwdin's projections of the states", "program": "our DFT code", "known_error": "In our tests on 61 crystals, our DFT code and VASP agreed within 0.05 eV on a centre and 1 point on a share nine times in ten, but another choice of orbitals often changes a share by 10 to 60% of itself, and typically moves a centre by 0.1 eV, or by 0.3 for an early metal's d and 0.7 for a metal's p."}, "notes": ["Our DFT code projects the states on free atoms' orbitals, made orthogonal by Löwdin's method, and our own script averages over energy, so counts and shares are approximate.", "A shell's centre is the mean energy of the middle 80% of its filled states, over all its element's atoms, and its marks are the means around their 10% and 90% points. Its count includes its share of the bonds, so a formally empty shell has one too.", "What a shell has below the lowest energy that is counted, as in the 2s bands of N, O and F, is left out, so its count can be short.", "Energies are from the Fermi level, and states are counted down to −12 eV. A shell may have gaps between its marks, so its centre is a mean and needn't be a level. Weight in a distant band can pull a mark far out, and the centre too.", "Densities of states are of both spins, and are converged to about 5%, except beside narrow peaks and in dips. Those at the Fermi level are averaged over about 0.1 eV, so beside a steep edge they take in its tail.", "The rest of the states lies in shells that aren't named, such as most elements' outer s, or in no orbital, as between the atoms. Most metals' empty p shells aren't projected on, so their neighbours' counts and shares take in part of that weight.", "The d shell of Sc is wide enough to take in part of the neighbours' states, so its weight in the filled states and at the Fermi level can be too high."], "structure": {"cell": {"a": 5.304, "b": 3.057, "c": 5.318, "beta": 109.24}, "sites": [["Sc", "1a", 0, 0, 0], ["Ti", "1e", 0.5, 0.5, 0], ["Ti", "1g", 0.5, 0, 0.5], ["Nb", "1f", 0, 0.5, 0.5], ["N", "2m", 0.2623, 0, 0.7548], ["N", "2n", 0.2618, 0.5, 0.2545]], "relaxed_in": "r²SCAN", "starting_structure": "a calculated one from the Alexandria database"}, "values": {"filled_shells": {"Sc 3d": {"electrons_per_atom": 1.6, "centre_eV": -4.43, "lower_mark_eV": -6.8, "upper_mark_eV": -0.7}, "Ti 3d": {"electrons_per_atom": 2.4, "centre_eV": -4.03, "lower_mark_eV": -6.7, "upper_mark_eV": -0.4}, "Nb 4d": {"electrons_per_atom": 3.4, "centre_eV": -4.29, "lower_mark_eV": -7.1, "upper_mark_eV": -0.5}, "N 2p": {"electrons_per_atom": 4.2, "centre_eV": -5.38, "lower_mark_eV": -7.0, "upper_mark_eV": -3.5}}, "states_at_the_fermi_level_per_eV_per_atom": 0.38, "mean_states_per_eV_per_atom_in_ranges_from_the_fermi_level": {"−1.5 to 0 eV": 0.26, "−0.3 to 0 eV": 0.34, "0 to 0.3 eV": 0.43, "0 to 1.5 eV": 0.58}, "shares_at_the_fermi_level_percent": {"Ti 3d": 50, "Nb 4d": 25, "N 2p": 15, "Sc 3d": 8, "the rest": 2}, "states_at_the_fermi_level_per_eV_per_atom_of_its_element": {"Sc 3d": 0.24, "Ti 3d": 0.76, "Nb 4d": 0.78, "N 2p": 0.11}}, "ground_state": {"method": "r²SCAN", "program": "our DFT code", "energy_above_hull_meV_per_atom": 97, "magnetic_order": "none"}, "notes_on_the_results": {"notes": ["Within 1.5 eV of the Fermi level the density of states, per eV and atom and averaged over about 0.1 eV, is highest (0.96) at the upper end of that range. Within 1.5 eV of the Fermi level it is lowest (0.14) at the lower end of that range."]}, "run_times": {"this_property": ["Our DFT code, r²SCAN single point with density of states (8 atoms, 588 k-points, 3,549-point k-mesh for the density of states): 16 s on 16 vCPUs (AMD EPYC)."]}}